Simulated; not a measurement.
{"formula": "Sr2YNbO6", "space_group": "Fm-3m", "property": "relaxed structure and formation energy", "method": {"name": "r²SCAN", "program": "dft", "known_error": "On oxides and halides in our tests, it missed measured formation enthalpies by 0.07 eV per atom and volumes by 1% on average. Its competing phases and elements may have used any of our builds. Put on one zero, their energies agreed within 0.13 meV per atom in nine of ten, but about one magnetic run in fifty ended in another state."}, "notes": ["A learned potential took the relaxation's first steps, and DFT finished it. No distortion of lower symmetry was looked for, except any that an order of spins or orbitals brings, so the crystal may be unstable against one.", "The hull is built from a list of measured and predicted phases of these elements, in the same method. Most of those were relaxed by a learned potential and then loosely by DFT, which in a few left the potential's cell as it was.", "In our tests the cohesive energies of 22 transition metals missed by 0.4 eV per atom on average, and a compound carries its elements' errors in proportion.", "The formation energy is relative to fcc Sr (ferromagnetic in r²SCAN, unlike the real metal; the moments lower that metal by about 8 meV per Sr atom), hcp Y (ferromagnetic in r²SCAN, unlike the real metal; the moments lower that metal by about 40 meV per Y atom), bcc Nb and O₂ molecules.", "The relaxed crystal is itself among the listed phases, one from the Materials Project.", "In a wide-gap oxide of Ti, V, Nb, Ta, Mo or W, the gap in r²SCAN is typically 0 to 15% below the measured edge of absorption, by our tests."], "caution": "Some of these results are doubtful; see the notes after them.", "structure": {"cell": {"a": 8.344}, "sites": [["Sr", "8c", 0.25, 0.25, 0.25], ["Y", "4a", 0, 0, 0], ["Nb", "4b", 0.5, 0.5, 0.5], ["O", "24e", 0.263, 0, 0]], "relaxed_in": "r²SCAN", "before_relaxation": {"source": "a calculated one from the Materials Project", "space_group": "Fm-3m", "cell": {"a": 8.445}, "sites": [["Sr", "8c", 0.25, 0.25, 0.25], ["Y", "4a", 0, 0, 0], ["Nb", "4b", 0.5, 0.5, 0.5], ["O", "24e", 0.2623, 0, 0]]}}, "values": {"formation_energy_eV_per_atom": -3.319, "energy_above_hull_meV_per_atom": 69, "cohesive_energy_eV_per_atom": 6.44, "band_gap_eV": 3.55, "gap_is_direct": true, "least_direct_gap_eV": 3.55, "density_g_per_cm3": 5.18, "volume_Å3_per_atom": 14.53, "magnetic_order": "none", "dimensions_of_bonding": 3, "is_polar": false, "nearest_neighbours_Å": {"Nb–O": 1.98, "Y–O": 2.19, "Sr–O": 2.95}, "neighbours": {"Sr": "12 O at 2.95 Å [SrO₁₂ cuboctahedron]", "Y": "6 O at 2.19 Å [YO₆ octahedron]", "Nb": "6 O at 1.98 Å [NbO₆ octahedron]", "O": "1 Nb at 1.98 Å, 1 Y at 2.19 Å and 4 Sr at 2.95 Å"}, "shortest_distances_of_other_pairs_Å": {"Sr–Y": 3.61, "Sr–Nb": 3.61}, "lowest_mixture_of_other_formulas": [{"formula": "Sr4Nb2O9", "space_group": "P6_3/m", "share_of_atoms": 0.75, "formation_energy_eV_per_atom": -3.182, "structure_is_from": "the Materials Project"}, {"formula": "Y2O3", "space_group": "Ia-3", "share_of_atoms": 0.25, "formation_energy_eV_per_atom": -3.871, "structure_is_from": "the Materials Project"}], "energy_above_that_mixture_meV_per_atom": 36}, "measured": ["Measured on Sr2YNbO6 (P21/c): band gap 3.9 eV (powder, diffuse reflectance).", "Measured on Sr2YNbO6 (P21/c): volume 14.05 Å³/atom (293 K, diffraction)."], "notes_on_the_results": {"notes": ["Through its 12 O, Sr shares faces with 6 Sr, 4 Y and 4 Nb, and corners with 12 Sr. Through its 6 O, Y shares faces with 8 Sr, and corners with 6 Nb. Through its 6 O, Nb shares faces with 8 Sr, and corners with 6 Y.", "The crystal lies 69 meV per atom above another structure of this formula, a measured one (COD 2100265) in space group P2_1/c. That structure has a formation energy of −3.388 eV per atom and 14.1 Å³ per atom, and is listed with 20 atoms in its primitive cell. On its own mesh of k-points, that structure's gap is 3.9 eV in r²SCAN.", "No moments survive from a start with parallel spins.", "The band gap is direct, at Γ."]}, "run_times": {"relaxation_and_ground_state": ["The learned potential PET-MAD, first guess at the structure, which DFT may not use (10 atoms): 12 s on 4 vCPUs (AMD EPYC).", "r²SCAN single point, 2 runs (10 atoms): 14 s (7×7×7 k-mesh) and 20 s (4×4×4 k-mesh, spin-polarised) on 4 vCPUs (Intel Xeon).", "r²SCAN relaxation (10 atoms, 4×4×4 k-mesh, 5 steps): 13 s on 4 vCPUs (Intel Xeon).", "r²SCAN single point with band energies, 2 runs (10 atoms, 4×4×4 k-mesh): 12 s (bands at 2 k-points) and 17 s (bands at 32 k-points) on 4 vCPUs (Intel Xeon).", "Together these used 5.9 vCPU-minutes."]}}